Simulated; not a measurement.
{"property": "capture of carriers at a defect's level", "host": "β-Ga₂O₃", "formula": "Ga2O3", "space_group": "C2/m", "defect": "As on a site of Ga", "symbol": "As_Ga", "level": "(+2/+1)", "lies_on": "site 1 of Ga's 2 kinds (4 O at a mean 1.84 Å in the crystal)", "series": ["Capture at the levels of As_Ga in β-Ga₂O₃", "Capture at the (+2/+1) level of As_Ga in β-Ga₂O₃, alone and with a neighbouring defect", "Capture at the (+2/+1) level of defects on a site of Ga in β-Ga₂O₃", "Capture at the (+2/+1) level of As on a cation's site, in several hosts"], "method": "Every value is calculated by DFT, and not measured, in our plane-wave PAW DFT code. Each is under its method's name: the screened hybrid HSE06; DD-r²SCAN, which is r²SCAN with a share of 1/ε∞ = 0.265 of unscreened exact exchange; the middle-range hybrid HISS; or plain r²SCAN, whose gap is too narrow. The cell has 170 sites, on r²SCAN's lattice, with one mean-value k-point and smooth cutoffs centred on 510 eV (HSE06 and HISS) and 540 eV (DD-r²SCAN and r²SCAN). Each charge's start came from a search of many sites, shapes and spins in r²SCAN and HSE06. HSE06 relaxed those starts. To find two states that a downhill path joins, one charge's structure is then given the other charge and relaxed. Each method relaxed both states at those spins, and followed each along the line through the minima, with closed shells kept unpolarised. Lower electronic states were searched for at both minima's structures, and not at the other points. The points take a looser SCF tolerance than the default, which moved a test's energy by under 0.2 meV. Where the carrier leaves its orbital on the defect, the difference of the two curves is extended as a straight line. Levels have Kumagai and Oba's correction (Phys. Rev. B 89, 195205), and count from that method's own band edges. The ions beyond the cell are added, as a second vibration that a point charge displaces, to the relaxation energies, Huang–Rhys factors, light, barriers and cross-sections. Cross-sections follow Alkauskas, Yan and Van de Walle (Phys. Rev. B 90, 075202), on each method's anharmonic curves. All take HSE06's electron–phonon coupling with the bands within 26 meV of the edge, uncorrected for the cell's charge, and a point charge's Sommerfeld factor at HSE06's harmonic mean mass. That analysis is by our own code. There is no spin–orbit coupling, dispersion term, vibrational entropy or narrowing of the gap by vibrations.", "lab_check": {"result": "This kind missed most of the marks that were set before it was compared with measurements. Only its levels passed. The figures are HSE06's, mostly for Si, Ge and GaN, and no gate oxide or silicon nitride was checked.", "levels": "Passed in HSE06 and DD-r²SCAN, and missed in the other two. 55 of 57 were found, and missed by 0.13 eV on average (10% of the gap), and by up to 0.67. DD-r²SCAN's missed by 0.13, HISS's by 0.18 and r²SCAN's by 0.28. Differences within a host missed by 0.14 eV, which is 90% of their mean size, though those over 0.2 eV had the right sign in 93% of pairs. The only three in oxides (Ga₂O₃ and ZnO) were all about 0.4 eV too shallow (34 to 71% of their depth). HSE06's gaps of GaN and AlN are 8% too narrow, and the other hybrids' 5 to 16% too wide. Oxides' gaps may be further off.", "relaxation_energies": "Missed. 20 were too large by 0.17 eV on average (53% of the measured mean), as an offset and not a factor, and the other hybrids' were larger still. In GaN about 0.07 eV of that comes from how the measured ones are defined. Changes within a host were good to 28%, and those over 0.1 eV had the right sign in 96% of pairs. Ten phonon energies were 37% too low, largely as they leave out the ions beyond the cell.", "light": "Missed. All 16 energies were too low, by 0.45 eV on average (17%; DD-r²SCAN's missed by 12% and HISS's by 11%) and by up to 1.3 in ZnO, though changes over 0.2 eV within a host all had the right sign. Ten widths in GaN were within 11% on average, but their order was unreliable.", "cross_sections": "Missed badly. 30 of 44 got a value. The 16 that release under three times their relaxation energy were off by a median factor of 10, and by up to 10⁵. The other 14 were off by a median factor of about 6,000, and by up to 10¹⁰ or more, nearly all too low, as were all 7 at attractive centres.", "barriers": "Missed. The cross-sections' own had a value for only 11, which missed by 0.02 eV on average, or as much as their size. Of the 16 classical barriers on the curves, 8 were under 0.1 eV, and the rest were 0.12 to 2.3 eV. So a high barrier or a small cross-section here doesn't show that the real capture is slow."}, "known_error": "A random sample, of 69 levels of 25 defects, was repeated in HSE06 in a cell about twice as large, at one k-point. In gaps over 2 eV the levels moved by 0.3% of the gap on average, the relaxation energies by 1.5% of their mean and the barriers by 5% of theirs. In narrower gaps those were 1.3%, 7% and 27%, the last mostly in a few cases. Cross-sections typically moved under twofold, but at worst by over 10⁵ (in Ge). By the later, fuller set of those repeats, about one in nine distances between the minima, and one in seven Huang–Rhys factors, moved by 10% or more. Searching 26 crossings in all coordinates changed their barriers by about 20% of their mean, and lowered 5 by over 0.1 eV. In a small cell, VASP's HSE06 repeated 172 sums of the two relaxation energies to 0.3% of their mean in the wider gaps, and to 0.5% in the narrower. In one more it ended in another electronic state, and was 55% higher. A barrier that rests on an extended curve is rough. Searching 47 defects again, with three times the random moves, found a state that was over 0.1 eV lower at 5 of their 154 stable charges (3%), all in oxides.", "definitions": "Q is the mass-weighted distance along the straight line from the higher charge's minimum (x = 0) to the lower's (x = 1). A charge's relaxation energy is its energy at the other's structure above its own minimum. Its phonon energy is from the cell's curvature along Q about that minimum, and its Huang–Rhys factor counts the phonons in its relaxation. A barrier on the curves is the least classical energy at which the two states meet, with the carrier at its band's edge. Tunnelling or a crossing off the line can make a real activation energy far lower, and a repulsive centre's field adds to it. Marcus's is (released − λ)²/4λ, for the mean relaxation energy λ, where the two are within twofold. A capture is inverted if it releases more than the final charge's relaxation energy. Light's energies are vertical ones, between the level and that band's edge. They're given where they lie in the gap and both charges keep the carrier on the defect, and don't show that it glows. A width is at half height, for a Gaussian. It takes one vibration along the line for all those in the cell, and so is narrower than they would give wherever soft and stiff ones both take part. A cross-section is for direct capture by many phonons alone, into one final structure, and is the coefficient over √(3kT/m), with the density-of-states mass. It leaves out capture through excited or hydrogen-like states, other vibrations, Auger capture and light, so a real one can be far larger. The carrier is taken to be in its band, though many oxides trap holes by themselves. A host's atom between the sites, with an empty site beside it, has sometimes just swung aside by about 1 Å, with its bonds whole. A small v is a vacancy.", "notes_with_values_in_HSE06_unless_they_name_another_method": ["In this host HSE06 traps a hole with no defect, about 0.24 eV from its band's edge. So a defect binds one only by as much as its level is deeper than that.", "Some of these results are doubtful; see the notes after them."], "band_gap_eV": {"HSE06": 4.21, "DD-r²SCAN": 5.54, "HISS": 5.39, "r²SCAN": 3.02}, "level_above_valence_band_eV": {"HSE06": 3.62, "DD-r²SCAN": 4.37, "HISS": 4.47, "r²SCAN": 2.56}, "distance_between_the_minima_u½Å": {"HSE06": 3.02, "DD-r²SCAN": 3.11, "HISS": 3.16, "r²SCAN": 2.96}, "longest_move_of_an_atom_Å": {"HSE06": 0.33, "DD-r²SCAN": 0.35, "HISS": 0.35, "r²SCAN": 0.32}, "part_of_each_relaxation_energy_from_ions_beyond_the_cell_eV": 0.3, "states": [{"charge": 2, "net_spin_μB": 0, "structure_in_HSE06": "One As lies on a 4-fold site of Ga, with 4 O at 1.68 to 1.70 Å.", "relaxation_energy_eV": {"HSE06": 2.15, "DD-r²SCAN": 2.37, "HISS": 2.49, "r²SCAN": 1.92}, "phonon_energy_meV": {"HSE06": 45, "DD-r²SCAN": 46, "HISS": 46, "r²SCAN": 44}, "Huang_Rhys_factor": {"HSE06": 45.0, "DD-r²SCAN": 49.0, "HISS": 51.0, "r²SCAN": 41.0}}, {"charge": 1, "net_spin_μB": 1, "structure_in_HSE06": "One As lies on a 4-fold site of Ga, with 4 O at 1.76 to 1.93 Å.", "relaxation_is_a_rough_one_from_an_extended_curve_in": "HSE06, DD-r²SCAN, HISS and r²SCAN", "relaxation_energy_eV": {"HSE06": 1.7, "DD-r²SCAN": 2.17, "HISS": 2.31, "r²SCAN": 1.44}, "phonon_energy_meV": {"HSE06": 43, "DD-r²SCAN": 45, "HISS": 46, "r²SCAN": 41}, "Huang_Rhys_factor": {"HSE06": 37.0, "DD-r²SCAN": 45.0, "HISS": 47.0, "r²SCAN": 32.0}}], "electron_capture": {"reaction": "As_Ga(+2) + e⁻ → As_Ga(+1)", "centre": "attractive", "energy_released_eV": {"HSE06": 0.59, "DD-r²SCAN": 1.17, "HISS": 0.92, "r²SCAN": 0.46}, "barrier_rests_on_an_extended_curve_in": "HSE06, DD-r²SCAN, HISS and r²SCAN", "Marcus's_barrier_eV": {"HSE06": 0.23, "DD-r²SCAN": 0.13, "HISS": 0.23, "r²SCAN": 0.22}, "absorbed_light_that_frees_the_carrier_eV": {"HSE06": 2.74, "DD-r²SCAN": 3.54, "HISS": 3.41, "r²SCAN": 2.38}, "doubts_on_the_cross_section": "An attractive centre often captures much faster through its hydrogen-like states.", "direct_multiphonon_cross_section_at_300_K_cm²": {"HSE06": 4.4e-15, "DD-r²SCAN": 9.9e-14, "HISS": 2.3e-15, "r²SCAN": 6.9e-15}, "its_range_among_the_hybrids_in_decades": 1.6, "in_HSE06": {"coupling_eV_per_u½Å": 0.3, "coupling_taken_at": "As_Ga(+1)", "Sommerfeld_factor_at_300_K": 15.0, "coefficient_at_300_K_cm³_per_s": 9.8e-08, "cross_section_cm²": {"150 K": 2.9e-16, "450 K": 2e-14}, "its_activation_energy_near_300_K_eV": 0.11}}, "hole_capture": {"reaction": "As_Ga(+1) + h⁺ → As_Ga(+2)", "centre": "repulsive", "energy_released_eV": {"HSE06": 3.62, "DD-r²SCAN": 4.37, "HISS": 4.47, "r²SCAN": 2.56}, "barrier_on_the_curves_eV": {"r²SCAN": 0.08}, "Marcus's_barrier_eV": {"HSE06": 0.37, "DD-r²SCAN": 0.49, "HISS": 0.45, "r²SCAN": 0.12}, "emitted_light_eV": {"HSE06": 1.47, "DD-r²SCAN": 2.0, "HISS": 1.98, "r²SCAN": 0.64}, "its_width_at_0_K_eV": {"HSE06": 0.68, "DD-r²SCAN": 0.71, "HISS": 0.74}, "doubts_on_the_cross_section": "In r²SCAN the curves cross close to the minimum at which the coupling was taken, where a coupling that is linear in the move vanishes, so the cross-section may be off tenfold or more, mostly by being too small. A point charge overstates the repulsion of so heavy or weakly screened a carrier.", "direct_multiphonon_cross_section_at_300_K_cm²": {"HSE06": "under 1e-24", "DD-r²SCAN": "under 1e-24", "HISS": "under 1e-24", "r²SCAN": 2.8e-22}, "in_HSE06": {"coupling_eV_per_u½Å": 0.014, "coupling_taken_at": "As_Ga(+1)", "Sommerfeld_factor_at_300_K": 1.4e-05}}, "agreement_between_methods": {"the_level_lies": {"in the gap's upper half": "HSE06, DD-r²SCAN, HISS and r²SCAN"}, "the_lower_barrier_on_the_curves_is": {"the electron's": "HSE06, DD-r²SCAN and HISS", "the hole's": "r²SCAN"}, "the_electron's_capture_is": {"not inverted": "HSE06, DD-r²SCAN, HISS and r²SCAN"}, "the_hole's_capture_is": {"inverted": "HSE06, DD-r²SCAN, HISS and r²SCAN"}, "range_of_λ_among_the_hybrids_as_percent_of_its_mean": 22}, "atoms_in_HSE06": {"orbital_that_takes_the_carrier": "By Löwdin's projections at x = 0.5 and one k-point, which can make like atoms differ, it has 26% on As1 (mostly s), 13% on O2 (mostly p) and 11% on O1 (mostly p), and 10% on the half of the atoms that is furthest from the defect.", "bonds_and_near_distances_that_change_most_Å_from_+2_to_+1": ["O2–Ga4 2.308 → 2.042", "O2–Ga3 2.298 → 2.041", "O2–As1 1.692 → 1.932", "Ga2–O1 2.137 → 1.964", "O1–Ga1 2.128 → 1.964", "O1–As1 1.682 → 1.795"], "columns": "atom | place at x = 0, in Å from the defect's middle | move to x = 1, in Å | moments at x = 0 and 1, in μB | Bader charges likewise", "nearest_atoms": ["As1 | 0.00 0.00 0.00 | -0.15 0.00 -0.05 | 0.00 0.31 | 2.91 2.31", "O1 | -0.46 0.00 -1.62 | 0.20 0.00 -0.23 | 0.00 0.18 | -1.27 -1.26", "O2 | -1.23 0.00 1.17 | -0.10 0.00 0.31 | 0.00 0.23 | -1.28 -1.25", "O3 | 0.91 -1.41 0.27 | -0.01 0.02 0.00 | 0.00 0.05 | -1.28 -1.28", "O4 | 0.91 1.41 0.27 | -0.01 -0.03 0.00 | 0.00 0.05 | -1.28 -1.28", "Ga1 | -0.07 1.58 -2.98 | 0.03 -0.01 -0.02 | 0.00 0.01 | 2.06 2.06", "Ga2 | -0.07 -1.59 -2.99 | 0.03 0.02 -0.01 | 0.00 0.01 | 2.06 2.06", "Ga3 | -1.48 -1.58 2.81 | -0.01 0.05 0.01 | 0.00 0.01 | 2.05 2.05", "Ga4 | -1.49 1.60 2.81 | -0.01 -0.06 0.00 | 0.00 0.01 | 2.05 2.05"]}, "curves_in_HSE06": {"columns": "x | Q in u½Å | the cell's energy in eV above its own minimum, of As_Ga(+2) | of As_Ga(+1). Brackets mark a point that the curve leaves out, as one charge's electrons are changing their state there or before it, and a dash one that wasn't obtained.", "points": ["-1.03 | -3.10 | 2.614 | (3.240)", "-0.77 | -2.32 | 1.413 | (2.045)", "-0.51 | -1.55 | 0.613 | (1.246)", "-0.26 | -0.79 | 0.154 | (0.778)", "0.00 | 0.00 | 0.000 | (0.584)", "0.25 | 0.76 | 0.131 | (0.557)", "0.50 | 1.51 | 0.503 | 0.391", "0.75 | 2.27 | 1.087 | 0.118", "1.00 | 3.02 | 1.851 | 0.000", "1.28 | 3.87 | 2.881 | 0.165", "1.53 | 4.63 | 3.929 | 0.603", "1.81 | 5.46 | 5.191 | 1.397", "2.10 | 6.35 | (6.661) | 2.595"]}, "host_crystal": {"primitive_cell_Å": ["0.0000 3.0398 0.0000", "-1.3888 0.0000 5.6410", "6.1283 -1.5199 0.0022"], "supercell_matrix": [[-2, -2, -1], [-4, 1, 0], [1, -1, -2]], "nearest_image_Å": 12.6, "means_over_directions_in_r²SCAN": {"optical_permittivity": 3.78, "static_permittivity": 11.0, "mean_longitudinal_optical_phonon_meV": 80}, "masses_of_one_band_and_valley_in_HSE06": {"electron": {"density_of_states": 0.27, "harmonic_mean": 0.27}, "hole": {"density_of_states": 3.7, "harmonic_mean": 3.6}}}, "notes_on_the_results": {"notes_with_values_in_HSE06_unless_they_name_another_method": ["As_Ga(+1) is never the lowest charge (a negative U), by at least 0.48 eV: +2 and 0 are equal at 3.14 eV from the valence band's edge, though their lowest states and its own aren't all on one kind of site."]}, "run_times": ["HSE06 relaxation and search for lower electronic states in our DFT code, 3 runs (170 atoms): 20 to 24 s each on one H100.", "HSE06 in our DFT code: both charges' relaxations, the points of both curves, and the searches for lower electronic states (170 atoms): 191 s on one H100.", "HSE06 relaxation of the perfect supercell, and band edges in the primitive cell, in our DFT code (170 atoms): 19 s on one H200.", "HSE06 electron–phonon couplings with the band edges in our DFT code (170 atoms): 118 s on one H100.", "DD-r²SCAN in our DFT code: both charges' relaxations, the points of both curves, and the searches for lower electronic states (170 atoms): 236 s on one H100.", "DD-r²SCAN relaxation of the perfect supercell, and band edges in the primitive cell, in our DFT code (170 atoms): 17 s on one H200.", "HISS in our DFT code: both charges' relaxations, the points of both curves, and the searches for lower electronic states (170 atoms): 230 s on one H100.", "HISS relaxation of the perfect supercell, and band edges in the primitive cell, in our DFT code (170 atoms): 51 s on one H200.", "r²SCAN in our DFT code: both charges' relaxations, the points of both curves, and the searches for lower electronic states (170 atoms): 878 s on 32 vCPUs (AMD EPYC 9755).", "r²SCAN relaxation of the perfect supercell, and band edges in the primitive cell, in our DFT code (170 atoms): 20 s on 32 vCPUs (AMD EPYC)."]}